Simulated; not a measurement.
{"formula": "CsCuRhF6", "space_group": "Imma", "property": "electric field gradients and quadrupole couplings", "method": {"name": "r²SCAN+U (U = 3 eV on Cu)", "program": "dft", "known_error": "In our tests on 74 crystals, none a known magnet or with a U, 83 quadrupole couplings lay typically 10% from the measured ones, but small ones can be far off, and in four salts with nearly degenerate d orbitals Fe's Mössbauer splittings were mostly 1.6 to 3 times too large."}, "notes": ["The gradients are for atoms at rest. Vzz is the tensor's principal value of largest size. A coupling is the size of eQVzz/h, for the isotope's tabulated quadrupole moment Q (Stone, IAEA, INDC(NDS)-0833, 2021). A site's number counts its element's sites in the structure's order.", "The gradients are those of the magnetic state, whose order, uneven filling of the orbitals or slight distortion can give a site a gradient or an asymmetry that the structure's symmetry forbids. Where it makes a site's atoms differ, the largest is given. An NQR line leaves out the hyperfine field of that order, which would split it.", "The remaining notes are on the crystal's structure and ground state.", "In our tests on five chlorides and bromides, the gap in r²SCAN with a U was up to 1.5 eV too narrow. We have tested no fluoride, whose gap may be several eV too narrow.", "r²SCAN+U can choose the wrong magnetic order, or give one to a crystal that really has none.", "Where Cu is beyond divalent, the gap and the moments can be false: r²SCAN with a U gave both to LaCuO₃, whose films are paramagnetic metals (Wang et al., arXiv:2504.07369, 2025)."], "caution": "The crystal's structure or ground state is in some doubt; see the notes after the results.", "structure": {"cell": {"a": 7.145, "b": 7.381, "c": 10.733}, "sites": [["Cs", "4e", 0, 0.25, 0.6094], ["Cu", "4c", 0.25, 0.25, 0.25], ["Rh", "4a", 0, 0, 0], ["F", "4e", 0, 0.25, 0.3081], ["F", "4e", 0, 0.25, 0.9284], ["F", "16j", 0.2023, 0.0482, 0.1206]], "relaxed_in": "r²SCAN+U (U = 3 eV on Cu)", "starting_structure": "a calculated one from the Materials Project"}, "values": {"sites": {"Cs": {"Vzz_1e21_V_per_m2": 4.54, "asymmetry": 0.04, "isotope": "133Cs", "quadrupole_coupling_size_MHz": 0.377, "highest_NQR_line_MHz": 0.081}, "Cu": {"Vzz_1e21_V_per_m2": 29.1, "asymmetry": 0.03, "Vzz_axis": "towards a neighbouring F", "isotope": "63Cu", "quadrupole_coupling_size_MHz": 155, "highest_NQR_line_MHz": 77.3}, "Rh": {"Vzz_1e21_V_per_m2": 7.09, "asymmetry": 0.04}, "F1": {"Vzz_1e21_V_per_m2": 13.0, "asymmetry": 0.33}, "F2": {"Vzz_1e21_V_per_m2": 16.4, "asymmetry": 0.64}, "F3": {"Vzz_1e21_V_per_m2": 15.1, "asymmetry": 0.28}}}, "ground_state": {"method": "r²SCAN+U", "program": "dft", "energy_above_hull_meV_per_atom": 0, "magnetic_order": "antiferromagnetic"}, "notes_on_the_results": {"notes": ["Among the atoms of Cu, Vzz lies along 2 different directions.", "By Löwdin's projections, Cu's d orbitals hold 9.13 electrons, and dxy + dx²−y² − (dxz + dyz)/2 − dz² is +0.81, with z along the axis of Vzz. These counts move charge from anions to cations, so they compare only between sites with like neighbours, and to about 0.03 electron. A positive imbalance makes Vzz more positive, but uneven p orbitals, which aren't counted, often outweigh it.", "The remaining notes are on the crystal's structure and ground state.", "The electrons with a U may settle in several states, and this is the lowest that a search found in this cell."]}, "run_times": {"this_property": ["r²SCAN+U single point with electric field gradients (18 atoms, 144 k-points, spin-polarised): 67 s on 16 vCPUs (Intel Xeon).", "r²SCAN+U single point (18 atoms, 144 k-points, spin-polarised): 57 s on 16 vCPUs (Intel Xeon).", "Together these used 33 vCPU-minutes."]}}